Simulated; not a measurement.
{"material": "amorphous B₂Ca₂O₅ on 4H-SiC", "family": "amorphous insulators on GaN and silicon carbide", "design": {"channel": "4H-SiC", "host": "B", "guest": "Ca", "share": 0.5, "nitrogen": 0}, "what": "one periodic stack of amorphous B₂Ca₂O₅ and 4H-SiC(0001), with two interfaces", "formula": "Ca26B26C120H24O77Si120", "method": "Quenched from the melt with the learned potential PET-MAD, and partly relaxed in r²SCAN with the channel's inner planes held. The barriers use this stack's line-up, HSE06 edges for the channel, and dielectric-dependent PBE0 edges for the vibrating glass. The channel is two mirrored halves, whose backs are capped with hydrogen and face each other across a gap.", "check_against_measurements": {"summary": "Barriers for holes were compared with 18 photoemission values from three groups, mostly of simple oxides on GaN. A change of insulator within one group's values was 0.63 eV off, against 1.03 eV for predicting no change, but among the metal oxides alone it was hardly better than predicting no change. Barriers for electrons failed the same check (1.6 eV off, no better than no change), and oxynitrides, the interface's own dipole and the other properties are unchecked.", "properties": {"barrier for holes": {"bar": "missed, with an error in a change of 0.63 eV, where 0.5 was allowed and predicting no change gives 1.03", "least_change_taken_as_resolved": "0.65 eV"}}, "failed": {"barrier for electrons": "an error in a change of 1.63 eV, against a bar of 0.50 and 1.60 for predicting no change"}}, "known_limit": "Against 12 measured cases on GaN and SiC, ten of this method's conduction edges were within about 0.8 eV, as often high as low. MgO's was about 3 eV too low, and that of an oxide of Al and Ti 1.5 eV too high. So a change in the barrier for electrons between insulators was no better than predicting none.", "caveats": ["By our own rule, a cell is partly crystallised if its cations' strongest Bragg peak is over half a perfect crystal's. Glassy ones have 0.15 to 0.4 of it, and some lie between.", "The hybrid's gaps of these glasses can miss those of real films by about 2 eV either way. Silica's is 9.9 eV against a measured 8.9 (Afanas'ev and Stesmans, 2000), and MgO's barriers on GaN are 2.3 eV for holes and 0.1 for electrons, against a measured 1.2 and 2.8 (Supardan and colleagues, 2019)."], "quench_ps": 13.8, "partly_crystallised": false, "strongest_bragg_peak_of_the_cations": 0.2, "barriers_ev": {"electrons": 1.961, "holes": 2.147}, "r2scan_gap_at_one_k_point_ev": 2.536, "largest_force_left_ev_angstrom": 0.056, "structure_from_learned_potential": {"lattice_angstrom": [[9.228, 5.328, 0.0], [-9.228, 5.328, 0.0], [0.0, 0.0, 48.475]], "sites_fractional": [["Si", 0.9997, 0.5041, 0.5622], ["Si", 0.167, 0.8391, 0.5636], ["Si", 0.9961, 0.9992, 0.5671], ["Si", 0.1575, 0.3304, 0.565], ["Si", 0.3224, 0.6631, 0.565], ["Si", 0.3302, 0.1623, 0.5648], ["Si", 0.496, 0.5005, 0.5675], ["Si", 0.6608, 0.8336, 0.5649], ["Si", 0.5035, 0.9977, 0.5658], ["Si", 0.6652, 0.3345, 0.5673], ["Si", 0.8324, 0.6681, 0.5667], ["Si", 0.8343, 0.1712, 0.5638], ["C", 0.1648, 0.6714, 0.551], ["C", 0.3377, 0.0014, 0.552], ["C", 0.1642, 0.166, 0.5532], ["C", 0.3274, 0.4982, 0.5535], ["C", 0.493, 0.8284, 0.5524], ["C", 0.4967, 0.3328, 0.5538], ["C", 0.6638, 0.6672, 0.5535], ["C", 0.8303, 0.0003, 0.5528], ["C", 0.6651, 0.1672, 0.553], ["C", 0.8303, 0.5002, 0.5525], ["C", 0.9983, 0.8352, 0.5525], ["C", 0.9983, 0.336, 0.5506], ["Si", 0.1667, 0.6679, 0.5125], ["Si", 0.3348, 0.0006, 0.5131], ["Si", 0.1662, 0.1665, 0.5137], ["Si", 0.3325, 0.4996, 0.5138], ["Si", 0.4985, 0.8322, 0.5133], ["Si", 0.4995, 0.3334, 0.5141], ["Si", 0.6662, 0.6667, 0.514], ["Si", 0.833, 0.9996, 0.5136], ["Si", 0.6661, 0.1669, 0.5137], ["Si", 0.8322, 0.4999, 0.5135], ["Si", 0.9992, 0.8336, 0.5136], ["Si", 0.9997, 0.3336, 0.5124], ["C", 0.1667, 0.5, 0.5005], ["C", 0.3333, 0.8333, 0.5005], ["C", 0.1667, 1.0, 0.5005], ["C", 0.3333, 0.3333, 0.5005], ["C", 0.5, 0.6667, 0.5005], ["C", 0.5, 0.1667, 0.5005], ["C", 0.6667, 0.5, 0.5005], ["C", 0.8333, 0.8333, 0.5005], ["C", 0.6667, 1.0, 0.5005], ["C", 0.8333, 0.3333, 0.5005], ["C", 0.0, 0.6667, 0.5005], ["C", 0.0, 0.1667, 0.5005], ["Si", 0.1667, 0.5, 0.4614], ["Si", 0.3333, 0.8333, 0.4614], ["Si", 0.1667, 1.0, 0.4614], ["Si", 0.3333, 0.3333, 0.4614], ["Si", 0.5, 0.6667, 0.4614], ["Si", 0.5, 0.1667, 0.4614], ["Si", 0.6667, 0.5, 0.4614], ["Si", 0.8333, 0.8333, 0.4614], ["Si", 0.6667, 1.0, 0.4614], ["Si", 0.8333, 0.3333, 0.4614], ["Si", 0.0, 0.6667, 0.4614], ["Si", 0.0, 0.1667, 0.4614], ["C", 0.1667, 0.6667, 0.4484], ["C", 0.3333, 0.0, 0.4484], ["C", 0.1667, 0.1667, 0.4484], ["C", 0.3333, 0.5, 0.4484], ["C", 0.5, 0.8333, 0.4484], ["C", 0.5, 0.3333, 0.4484], ["C", 0.6667, 0.6667, 0.4484], ["C", 0.8333, 0.0, 0.4484], ["C", 0.6667, 0.1667, 0.4484], ["C", 0.8333, 0.5, 0.4484], ["C", 0.0, 0.8333, 0.4484], ["C", 0.0, 0.3333, 0.4484], ["Si", 0.1667, 0.6667, 0.4095], ["Si", 0.3333, 0.0, 0.4095], ["Si", 0.1667, 0.1667, 0.4095], ["Si", 0.3333, 0.5, 0.4095], ["Si", 0.5, 0.8333, 0.4095], ["Si", 0.5, 0.3333, 0.4095], ["Si", 0.6667, 0.6667, 0.4095], ["Si", 0.8333, 0.0, 0.4095], ["Si", 0.6667, 0.1667, 0.4095], ["Si", 0.8333, 0.5, 0.4095], ["Si", 0.0, 0.8333, 0.4095], ["Si", 0.0, 0.3333, 0.4095], ["C", 1.0, 0.5, 0.3966], ["C", 0.1667, 0.8333, 0.3966], ["C", 0.0, 0.0, 0.3966], ["C", 0.1667, 0.3333, 0.3966], ["C", 0.3333, 0.6667, 0.3966], ["C", 0.3333, 0.1667, 0.3966], ["C", 0.5, 0.5, 0.3966], ["C", 0.6667, 0.8333, 0.3966], ["C", 0.5, 1.0, 0.3966], ["C", 0.6667, 0.3333, 0.3966], ["C", 0.8333, 0.6667, 0.3966], ["C", 0.8333, 0.1667, 0.3966], ["Si", 1.0, 0.5, 0.3576], ["Si", 0.1667, 0.8333, 0.3576], ["Si", 0.0, 0.0, 0.3576], ["Si", 0.1667, 0.3333, 0.3576], ["Si", 0.3333, 0.6667, 0.3576], ["Si", 0.3333, 0.1667, 0.3576], ["Si", 0.5, 0.5, 0.3576], ["Si", 0.6667, 0.8333, 0.3576], ["Si", 0.5, 1.0, 0.3576], ["Si", 0.6667, 0.3333, 0.3576], ["Si", 0.8333, 0.6667, 0.3576], ["Si", 0.8333, 0.1667, 0.3576], ["C", 0.1667, 0.6667, 0.3445], ["C", 0.3333, 0.0, 0.3445], ["C", 0.1667, 0.1667, 0.3445], ["C", 0.3333, 0.5, 0.3445], ["C", 0.5, 0.8333, 0.3445], ["C", 0.5, 0.3333, 0.3445], ["C", 0.6667, 0.6667, 0.3445], ["C", 0.8333, 0.0, 0.3445], ["C", 0.6667, 0.1667, 0.3445], ["C", 0.8333, 0.5, 0.3445], ["C", 0.0, 0.8333, 0.3445], ["C", 0.0, 0.3333, 0.3445], ["H", 0.1667, 0.6667, 0.3225], ["H", 0.3333, 0.0, 0.3225], ["H", 0.1667, 0.1667, 0.3225], ["H", 0.3333, 0.5, 0.3225], ["H", 0.5, 0.8333, 0.3225], ["H", 0.5, 0.3333, 0.3225], ["H", 0.6667, 0.6667, 0.3225], ["H", 0.8333, 0.0, 0.3225], ["H", 0.6667, 0.1667, 0.3225], ["H", 0.8333, 0.5, 0.3225], ["H", 0.0, 0.8333, 0.3225], ["H", 0.0, 0.3333, 0.3225], ["Si", 0.001, 0.5005, 0.9985], ["Si", 0.1658, 0.833, 0.9992], ["Si", 0.9932, 0.9963, 0.9993], ["Si", 0.1606, 0.3313, 0.9996], ["Si", 0.3355, 0.6706, 0.9961], ["Si", 0.3343, 0.1634, 0.002], ["Si", 0.4982, 0.4946, 0.9994], ["Si", 0.6711, 0.8387, 0.0004], ["Si", 0.4994, 0.004, 0.0017], ["Si", 0.6644, 0.3372, 0.0026], ["Si", 0.832, 0.6643, 0.9978], ["Si", 0.8391, 0.1724, 0.0017], ["C", 0.1684, 0.6681, 0.0116], ["C", 0.3312, 0.9972, 0.0143], ["C", 0.1646, 0.1642, 0.0115], ["C", 0.3323, 0.4998, 0.0106], ["C", 0.5018, 0.836, 0.0118], ["C", 0.4967, 0.332, 0.0148], ["C", 0.6654, 0.6662, 0.0114], ["C", 0.8342, 0.0029, 0.0141], ["C", 0.6686, 0.1696, 0.0129], ["C", 0.8343, 0.5019, 0.0128], ["C", 0.9977, 0.8318, 0.0117], ["C", 0.0016, 0.3367, 0.0143], ["Si", 0.1672, 0.6668, 0.051], ["Si", 0.3324, 0.9987, 0.0527], ["Si", 0.1658, 0.1662, 0.0515], ["Si", 0.3328, 0.5003, 0.0509], ["Si", 0.4997, 0.8332, 0.0515], ["Si", 0.4992, 0.3334, 0.0529], ["Si", 0.6666, 0.6663, 0.0513], ["Si", 0.8337, 0.0005, 0.0525], ["Si", 0.6673, 0.1672, 0.0523], ["Si", 0.8343, 0.5012, 0.0517], ["Si", 0.9993, 0.8325, 0.0513], ["Si", 0.0007, 0.3345, 0.0524], ["C", 0.1667, 0.5, 0.0648], ["C", 0.3333, 0.8333, 0.0648], ["C", 0.1667, 1.0, 0.0648], ["C", 0.3333, 0.3333, 0.0648], ["C", 0.5, 0.6667, 0.0648], ["C", 0.5, 0.1667, 0.0648], ["C", 0.6667, 0.5, 0.0648], ["C", 0.8333, 0.8333, 0.0648], ["C", 0.6667, 1.0, 0.0648], ["C", 0.8333, 0.3333, 0.0648], ["C", 0.0, 0.6667, 0.0648], ["C", 0.0, 0.1667, 0.0648], ["Si", 0.1667, 0.5, 0.1039], ["Si", 0.3333, 0.8333, 0.1039], ["Si", 0.1667, 1.0, 0.1039], ["Si", 0.3333, 0.3333, 0.1039], ["Si", 0.5, 0.6667, 0.1039], ["Si", 0.5, 0.1667, 0.1039], ["Si", 0.6667, 0.5, 0.1039], ["Si", 0.8333, 0.8333, 0.1039], ["Si", 0.6667, 1.0, 0.1039], ["Si", 0.8333, 0.3333, 0.1039], ["Si", 0.0, 0.6667, 0.1039], ["Si", 0.0, 0.1667, 0.1039], ["C", 0.1667, 0.6667, 0.1169], ["C", 0.3333, 0.0, 0.1169], ["C", 0.1667, 0.1667, 0.1169], ["C", 0.3333, 0.5, 0.1169], ["C", 0.5, 0.8333, 0.1169], ["C", 0.5, 0.3333, 0.1169], ["C", 0.6667, 0.6667, 0.1169], ["C", 0.8333, 0.0, 0.1169], ["C", 0.6667, 0.1667, 0.1169], ["C", 0.8333, 0.5, 0.1169], ["C", 0.0, 0.8333, 0.1169], ["C", 0.0, 0.3333, 0.1169], ["Si", 0.1667, 0.6667, 0.1558], ["Si", 0.3333, 0.0, 0.1558], ["Si", 0.1667, 0.1667, 0.1558], ["Si", 0.3333, 0.5, 0.1558], ["Si", 0.5, 0.8333, 0.1558], ["Si", 0.5, 0.3333, 0.1558], ["Si", 0.6667, 0.6667, 0.1558], ["Si", 0.8333, 0.0, 0.1558], ["Si", 0.6667, 0.1667, 0.1558], ["Si", 0.8333, 0.5, 0.1558], ["Si", 0.0, 0.8333, 0.1558], ["Si", 0.0, 0.3333, 0.1558], ["C", 1.0, 0.5, 0.1687], ["C", 0.1667, 0.8333, 0.1687], ["C", 0.0, 0.0, 0.1687], ["C", 0.1667, 0.3333, 0.1687], ["C", 0.3333, 0.6667, 0.1687], ["C", 0.3333, 0.1667, 0.1687], ["C", 0.5, 0.5, 0.1687], ["C", 0.6667, 0.8333, 0.1687], ["C", 0.5, 1.0, 0.1687], ["C", 0.6667, 0.3333, 0.1687], ["C", 0.8333, 0.6667, 0.1687], ["C", 0.8333, 0.1667, 0.1687], ["Si", 1.0, 0.5, 0.2078], ["Si", 0.1667, 0.8333, 0.2078], ["Si", 0.0, 0.0, 0.2078], ["Si", 0.1667, 0.3333, 0.2078], ["Si", 0.3333, 0.6667, 0.2078], ["Si", 0.3333, 0.1667, 0.2078], ["Si", 0.5, 0.5, 0.2078], ["Si", 0.6667, 0.8333, 0.2078], ["Si", 0.5, 1.0, 0.2078], ["Si", 0.6667, 0.3333, 0.2078], ["Si", 0.8333, 0.6667, 0.2078], ["Si", 0.8333, 0.1667, 0.2078], ["C", 0.1667, 0.6667, 0.2208], ["C", 0.3333, 0.0, 0.2208], ["C", 0.1667, 0.1667, 0.2208], ["C", 0.3333, 0.5, 0.2208], ["C", 0.5, 0.8333, 0.2208], ["C", 0.5, 0.3333, 0.2208], ["C", 0.6667, 0.6667, 0.2208], ["C", 0.8333, 0.0, 0.2208], ["C", 0.6667, 0.1667, 0.2208], ["C", 0.8333, 0.5, 0.2208], ["C", 0.0, 0.8333, 0.2208], ["C", 0.0, 0.3333, 0.2208], ["H", 0.1667, 0.6667, 0.2428], ["H", 0.3333, 0.0, 0.2428], ["H", 0.1667, 0.1667, 0.2428], ["H", 0.3333, 0.5, 0.2428], ["H", 0.5, 0.8333, 0.2428], ["H", 0.5, 0.3333, 0.2428], ["H", 0.6667, 0.6667, 0.2428], ["H", 0.8333, 0.0, 0.2428], ["H", 0.6667, 0.1667, 0.2428], ["H", 0.8333, 0.5, 0.2428], ["H", 0.0, 0.8333, 0.2428], ["H", 0.0, 0.3333, 0.2428], ["O", 0.087, 0.1577, 0.8878], ["O", 0.633, 0.443, 0.6663], ["B", 0.242, 0.9882, 0.6118], ["O", 0.6501, 0.1248, 0.9097], ["B", 0.7215, 0.8283, 0.8503], ["B", 0.0768, 0.9983, 0.8351], ["O", 0.8625, 0.56, 0.9226], ["O", 0.1991, 0.0813, 0.7478], ["O", 0.2664, 0.73, 0.7673], ["O", 0.8549, 0.1932, 0.5976], ["B", 0.2949, 0.7216, 0.6965], ["B", 0.3937, 0.8008, 0.777], ["O", 0.614, 0.6573, 0.6629], ["B", 0.9937, 0.2691, 0.9531], ["Ca", 0.5904, 0.2665, 0.6962], ["O", 0.8792, 0.6405, 0.8751], ["B", 0.7494, 0.8949, 0.7359], ["Ca", 0.089, 0.6873, 0.8499], ["O", 0.7656, 0.4193, 0.7259], ["B", 0.1844, 0.8913, 0.938], ["Ca", 0.0096, 0.1371, 0.779], ["Ca", 0.8497, 0.506, 0.6271], ["Ca", 0.4877, 0.1719, 0.8908], ["O", 0.3329, 0.9991, 0.9309], ["O", 0.5016, 0.4624, 0.9658], ["Ca", 0.5726, 0.8049, 0.6925], ["O", 0.1267, 0.3445, 0.756], ["O", 0.6185, 0.9336, 0.6418], ["O", 0.8409, 0.6664, 0.6567], ["B", 0.8863, 0.6218, 0.79], ["B", 0.9831, 0.2717, 0.6118], ["O", 0.9608, 0.9838, 0.9657], ["O", 0.4074, 0.5546, 0.8017], ["Ca", 0.5651, 0.9102, 0.933], ["O", 0.4852, 0.4991, 0.6005], ["Ca", 0.714, 0.5183, 0.8392], ["O", 0.2867, 0.6508, 0.5995], ["B", 0.8704, 0.2625, 0.8258], ["Ca", 0.408, 0.5886, 0.6355], ["Ca", 0.0843, 0.4594, 0.6755], ["O", 0.7348, 0.6893, 0.9211], ["B", 0.5517, 0.3773, 0.9536], ["O", 0.9779, 0.6656, 0.7674], ["B", 0.5946, 0.928, 0.6147], ["O", 0.8279, 0.6577, 0.9644], ["O", 0.9748, 0.8091, 0.7141], ["O", 0.4196, 0.2884, 0.7252], ["O", 0.5368, 0.3399, 0.9272], ["O", 0.9975, 0.4876, 0.9657], ["O", 0.1732, 0.8466, 0.9655], ["O", 0.9833, 0.4091, 0.7306], ["O", 0.0433, 0.5694, 0.8925], ["O", 0.128, 0.616, 0.6386], ["O", 0.6454, 0.8462, 0.5991], ["Ca", 0.8096, 0.1111, 0.6685], ["Ca", 0.9357, 0.881, 0.8953], ["B", 0.0766, 0.3482, 0.7309], ["O", 0.7519, 0.609, 0.7878], ["Ca", 0.3603, 0.4234, 0.6947], ["O", 0.6439, 0.3421, 0.969], ["Ca", 0.1247, 0.1597, 0.6375], ["O", 0.7787, 0.9326, 0.8667], ["B", 0.3108, 0.0645, 0.6641], ["O", 0.3315, 0.8714, 0.8658], ["O", 0.4523, 0.1436, 0.6599], ["O", 0.3136, 0.1271, 0.5996], ["O", 0.6672, 0.3404, 0.6004], ["O", 0.3347, 0.6225, 0.6846], ["B", 0.3097, 0.1856, 0.7369], ["O", 0.0839, 0.8453, 0.9196], ["O", 0.7738, 0.9855, 0.7132], ["Ca", 0.1588, 0.821, 0.7371], ["O", 0.9144, 0.2697, 0.8012], ["O", 0.3988, 0.7436, 0.9016], ["O", 0.8344, 0.3146, 0.69], ["O", 0.3488, 0.6845, 0.9632], ["B", 0.6961, 0.5901, 0.6633], ["Ca", 0.8506, 0.1461, 0.891], ["Ca", 0.6332, 0.734, 0.7855], ["O", 0.9402, 0.0083, 0.6622], ["Ca", 0.8164, 0.8362, 0.6303], ["O", 0.0236, 0.5204, 0.5962], ["O", 0.5194, 0.8704, 0.7863], ["O", 0.1991, 0.5663, 0.8234], ["Ca", 0.1756, 0.5475, 0.9294], ["O", 0.1854, 0.8612, 0.5976], ["O", 0.4908, 0.0242, 0.9674], ["B", 0.8588, 0.3811, 0.7156], ["O", 0.8367, 0.6708, 0.5997], ["O", 0.9269, 0.5764, 0.8134], ["O", 0.149, 0.6748, 0.6982], ["Ca", 0.0151, 0.0293, 0.7069], ["O", 0.2193, 0.9828, 0.6397], ["O", 0.2757, 0.4104, 0.9024], ["B", 0.8313, 0.9436, 0.9517], ["O", 0.1195, 0.3179, 0.5988], ["B", 0.8073, 0.6408, 0.9357], ["Ca", 0.7969, 0.64, 0.7381], ["Ca", 0.0554, 0.5037, 0.7799], ["O", 0.8592, 0.1874, 0.9676], ["O", 0.1127, 0.3059, 0.7067], ["O", 0.827, 0.2543, 0.8501], ["Ca", 0.7863, 0.3279, 0.9358], ["O", 0.6427, 0.7475, 0.7341], ["O", 0.6974, 0.8666, 0.9666], ["O", 0.5475, 0.373, 0.8678], ["O", 0.0687, 0.903, 0.8515], ["B", 0.1796, 0.2831, 0.8958], ["O", 0.9864, 0.2998, 0.9267], ["O", 0.9813, 0.2891, 0.6391], ["Ca", 0.5294, 0.5066, 0.8997], ["O", 0.9966, 0.0026, 0.6002], ["O", 0.6681, 0.7201, 0.8347], ["O", 0.8323, 0.9406, 0.7592], ["B", 0.1496, 0.6028, 0.6123], ["O", 0.2269, 0.045, 0.686], ["O", 0.0802, 0.0878, 0.818], ["O", 0.3512, 0.1486, 0.9683], ["O", 0.3154, 0.3655, 0.6519], ["O", 0.3963, 0.8532, 0.7056], ["O", 0.127, 0.3137, 0.9659], ["B", 0.394, 0.0605, 0.9559], ["Ca", 0.4852, 0.3245, 0.6295], ["B", 0.3071, 0.5606, 0.8139], ["O", 0.5219, 0.9853, 0.5999], ["B", 0.3645, 0.8071, 0.8835], ["O", 0.8221, 0.9763, 0.9257], ["Ca", 0.0621, 0.7967, 0.6739], ["B", 0.9303, 0.5928, 0.8961]]}, "structure_after_r2scan": {"lattice_angstrom": [[9.228, 5.328, 0.0], [-9.228, 5.328, 0.0], [0.0, 0.0, 48.475]], "sites_fractional": [["Si", 0.0021, 0.5028, 0.5619], ["Si", 0.1678, 0.8374, 0.5637], ["Si", 0.9959, 0.9969, 0.5671], ["Si", 0.1588, 0.3287, 0.5648], ["Si", 0.3254, 0.6625, 0.5645], ["Si", 0.3306, 0.1605, 0.5652], ["Si", 0.4968, 0.499, 0.5678], ["Si", 0.6623, 0.833, 0.5649], ["Si", 0.5048, 0.9966, 0.5659], ["Si", 0.6654, 0.3329, 0.5674], ["Si", 0.8342, 0.6669, 0.5666], ["Si", 0.8349, 0.1701, 0.5638], ["C", 0.1666, 0.6707, 0.5509], ["C", 0.3384, 0.0002, 0.5523], ["C", 0.165, 0.1642, 0.5533], ["C", 0.3288, 0.4969, 0.5534], ["C", 0.4947, 0.8281, 0.5522], ["C", 0.4971, 0.3314, 0.5541], ["C", 0.665, 0.6662, 0.5537], ["C", 0.8311, 0.9997, 0.5527], ["C", 0.6659, 0.1665, 0.553], ["C", 0.8316, 0.4987, 0.5527], ["C", 0.9994, 0.8338, 0.5524], ["C", 0.9995, 0.3347, 0.5505], ["Si", 0.1669, 0.6679, 0.5125], ["Si", 0.335, 0.0004, 0.5133], ["Si", 0.1664, 0.1662, 0.5138], ["Si", 0.3327, 0.4992, 0.5138], ["Si", 0.4987, 0.8321, 0.5133], ["Si", 0.4994, 0.3329, 0.5143], ["Si", 0.6664, 0.6665, 0.5142], ["Si", 0.8331, 0.9995, 0.5136], ["Si", 0.6662, 0.1668, 0.5137], ["Si", 0.8324, 0.4995, 0.5136], ["Si", 0.9994, 0.8334, 0.5136], ["Si", 0.9998, 0.3333, 0.5124], ["C", 0.1667, 0.5, 0.5005], ["C", 0.3333, 0.8333, 0.5005], ["C", 0.1667, 1.0, 0.5005], ["C", 0.3333, 0.3333, 0.5005], ["C", 0.5, 0.6667, 0.5005], ["C", 0.5, 0.1667, 0.5005], ["C", 0.6667, 0.5, 0.5005], ["C", 0.8333, 0.8333, 0.5005], ["C", 0.6667, 1.0, 0.5005], ["C", 0.8333, 0.3333, 0.5005], ["C", 0.0, 0.6667, 0.5005], ["C", 0.0, 0.1667, 0.5005], ["Si", 0.1667, 0.5, 0.4614], ["Si", 0.3333, 0.8333, 0.4614], ["Si", 0.1667, 1.0, 0.4614], ["Si", 0.3333, 0.3333, 0.4614], ["Si", 0.5, 0.6667, 0.4614], ["Si", 0.5, 0.1667, 0.4614], ["Si", 0.6667, 0.5, 0.4614], ["Si", 0.8333, 0.8333, 0.4614], ["Si", 0.6667, 1.0, 0.4614], ["Si", 0.8333, 0.3333, 0.4614], ["Si", 0.0, 0.6667, 0.4614], ["Si", 0.0, 0.1667, 0.4614], ["C", 0.1667, 0.6667, 0.4484], ["C", 0.3333, 0.0, 0.4484], ["C", 0.1667, 0.1667, 0.4484], ["C", 0.3333, 0.5, 0.4484], ["C", 0.5, 0.8333, 0.4484], ["C", 0.5, 0.3333, 0.4484], ["C", 0.6667, 0.6667, 0.4484], ["C", 0.8333, 0.0, 0.4484], ["C", 0.6667, 0.1667, 0.4484], ["C", 0.8333, 0.5, 0.4484], ["C", 0.0, 0.8333, 0.4484], ["C", 0.0, 0.3333, 0.4484], ["Si", 0.1667, 0.6667, 0.4095], ["Si", 0.3333, 0.0, 0.4095], ["Si", 0.1667, 0.1667, 0.4095], ["Si", 0.3333, 0.5, 0.4095], ["Si", 0.5, 0.8333, 0.4095], ["Si", 0.5, 0.3333, 0.4095], ["Si", 0.6667, 0.6667, 0.4095], ["Si", 0.8333, 0.0, 0.4095], ["Si", 0.6667, 0.1667, 0.4095], ["Si", 0.8333, 0.5, 0.4095], ["Si", 0.0, 0.8333, 0.4095], ["Si", 0.0, 0.3333, 0.4095], ["C", 1.0, 0.5, 0.3966], ["C", 0.1667, 0.8333, 0.3966], ["C", 0.0, 0.0, 0.3966], ["C", 0.1667, 0.3333, 0.3966], ["C", 0.3333, 0.6667, 0.3966], ["C", 0.3333, 0.1667, 0.3966], ["C", 0.5, 0.5, 0.3966], ["C", 0.6667, 0.8333, 0.3966], ["C", 0.5, 1.0, 0.3966], ["C", 0.6667, 0.3333, 0.3966], ["C", 0.8333, 0.6667, 0.3966], ["C", 0.8333, 0.1667, 0.3966], ["Si", 1.0, 0.5, 0.3576], ["Si", 0.1667, 0.8333, 0.3576], ["Si", 0.0, 0.0, 0.3576], ["Si", 0.1667, 0.3333, 0.3576], ["Si", 0.3333, 0.6667, 0.3576], ["Si", 0.3333, 0.1667, 0.3576], ["Si", 0.5, 0.5, 0.3576], ["Si", 0.6667, 0.8333, 0.3576], ["Si", 0.5, 1.0, 0.3576], ["Si", 0.6667, 0.3333, 0.3576], ["Si", 0.8333, 0.6667, 0.3576], ["Si", 0.8333, 0.1667, 0.3576], ["C", 0.1667, 0.6667, 0.3445], ["C", 0.3333, 0.0, 0.3445], ["C", 0.1667, 0.1667, 0.3445], ["C", 0.3333, 0.5, 0.3445], ["C", 0.5, 0.8333, 0.3445], ["C", 0.5, 0.3333, 0.3445], ["C", 0.6667, 0.6667, 0.3445], ["C", 0.8333, 0.0, 0.3445], ["C", 0.6667, 0.1667, 0.3445], ["C", 0.8333, 0.5, 0.3445], ["C", 0.0, 0.8333, 0.3445], ["C", 0.0, 0.3333, 0.3445], ["H", 0.1667, 0.6667, 0.3225], ["H", 0.3333, 0.0, 0.3225], ["H", 0.1667, 0.1667, 0.3225], ["H", 0.3333, 0.5, 0.3225], ["H", 0.5, 0.8333, 0.3225], ["H", 0.5, 0.3333, 0.3225], ["H", 0.6667, 0.6667, 0.3225], ["H", 0.8333, 0.0, 0.3225], ["H", 0.6667, 0.1667, 0.3225], ["H", 0.8333, 0.5, 0.3225], ["H", 0.0, 0.8333, 0.3225], ["H", 0.0, 0.3333, 0.3225], ["Si", 0.002, 0.4997, 0.9989], ["Si", 0.1677, 0.833, 0.9995], ["Si", 0.9941, 0.9954, 0.9994], ["Si", 0.162, 0.3308, 0.9999], ["Si", 0.3364, 0.6701, 0.9964], ["Si", 0.3359, 0.1634, 0.0018], ["Si", 0.4996, 0.495, 0.9995], ["Si", 0.6717, 0.838, 0.0002], ["Si", 0.5012, 0.0036, 0.0019], ["Si", 0.6656, 0.3371, 0.0026], ["Si", 0.8346, 0.664, 0.9978], ["Si", 0.8397, 0.1715, 0.002], ["C", 0.1692, 0.6677, 0.0117], ["C", 0.3328, 0.9974, 0.0143], ["C", 0.1659, 0.1636, 0.0114], ["C", 0.3333, 0.4994, 0.0107], ["C", 0.5028, 0.8355, 0.0118], ["C", 0.4978, 0.3319, 0.0147], ["C", 0.6672, 0.6663, 0.0112], ["C", 0.8349, 0.0021, 0.0141], ["C", 0.6698, 0.1697, 0.013], ["C", 0.8353, 0.5014, 0.0129], ["C", 0.9994, 0.8317, 0.0117], ["C", 0.0025, 0.3357, 0.0145], ["Si", 0.1672, 0.6667, 0.051], ["Si", 0.3327, 0.9988, 0.0525], ["Si", 0.1661, 0.1658, 0.0515], ["Si", 0.333, 0.5001, 0.0509], ["Si", 0.4999, 0.8332, 0.0514], ["Si", 0.4993, 0.3332, 0.0528], ["Si", 0.6668, 0.6664, 0.0512], ["Si", 0.8338, 0.0003, 0.0524], ["Si", 0.6676, 0.1673, 0.0523], ["Si", 0.8344, 0.501, 0.0517], ["Si", 0.9995, 0.8324, 0.0513], ["Si", 0.0007, 0.3343, 0.0524], ["C", 0.1667, 0.5, 0.0648], ["C", 0.3333, 0.8333, 0.0648], ["C", 0.1667, 1.0, 0.0648], ["C", 0.3333, 0.3333, 0.0648], ["C", 0.5, 0.6667, 0.0648], ["C", 0.5, 0.1667, 0.0648], ["C", 0.6667, 0.5, 0.0648], ["C", 0.8333, 0.8333, 0.0648], ["C", 0.6667, 1.0, 0.0648], ["C", 0.8333, 0.3333, 0.0648], ["C", 0.0, 0.6667, 0.0648], ["C", 0.0, 0.1667, 0.0648], ["Si", 0.1667, 0.5, 0.1039], ["Si", 0.3333, 0.8333, 0.1039], ["Si", 0.1667, 1.0, 0.1039], ["Si", 0.3333, 0.3333, 0.1039], ["Si", 0.5, 0.6667, 0.1039], ["Si", 0.5, 0.1667, 0.1039], ["Si", 0.6667, 0.5, 0.1039], ["Si", 0.8333, 0.8333, 0.1039], ["Si", 0.6667, 1.0, 0.1039], ["Si", 0.8333, 0.3333, 0.1039], ["Si", 0.0, 0.6667, 0.1039], ["Si", 0.0, 0.1667, 0.1039], ["C", 0.1667, 0.6667, 0.1169], ["C", 0.3333, 0.0, 0.1169], ["C", 0.1667, 0.1667, 0.1169], ["C", 0.3333, 0.5, 0.1169], ["C", 0.5, 0.8333, 0.1169], ["C", 0.5, 0.3333, 0.1169], ["C", 0.6667, 0.6667, 0.1169], ["C", 0.8333, 0.0, 0.1169], ["C", 0.6667, 0.1667, 0.1169], ["C", 0.8333, 0.5, 0.1169], ["C", 0.0, 0.8333, 0.1169], ["C", 0.0, 0.3333, 0.1169], ["Si", 0.1667, 0.6667, 0.1558], ["Si", 0.3333, 0.0, 0.1558], ["Si", 0.1667, 0.1667, 0.1558], ["Si", 0.3333, 0.5, 0.1558], ["Si", 0.5, 0.8333, 0.1558], ["Si", 0.5, 0.3333, 0.1558], ["Si", 0.6667, 0.6667, 0.1558], ["Si", 0.8333, 0.0, 0.1558], ["Si", 0.6667, 0.1667, 0.1558], ["Si", 0.8333, 0.5, 0.1558], ["Si", 0.0, 0.8333, 0.1558], ["Si", 0.0, 0.3333, 0.1558], ["C", 1.0, 0.5, 0.1687], ["C", 0.1667, 0.8333, 0.1687], ["C", 0.0, 0.0, 0.1687], ["C", 0.1667, 0.3333, 0.1687], ["C", 0.3333, 0.6667, 0.1687], ["C", 0.3333, 0.1667, 0.1687], ["C", 0.5, 0.5, 0.1687], ["C", 0.6667, 0.8333, 0.1687], ["C", 0.5, 1.0, 0.1687], ["C", 0.6667, 0.3333, 0.1687], ["C", 0.8333, 0.6667, 0.1687], ["C", 0.8333, 0.1667, 0.1687], ["Si", 1.0, 0.5, 0.2078], ["Si", 0.1667, 0.8333, 0.2078], ["Si", 0.0, 0.0, 0.2078], ["Si", 0.1667, 0.3333, 0.2078], ["Si", 0.3333, 0.6667, 0.2078], ["Si", 0.3333, 0.1667, 0.2078], ["Si", 0.5, 0.5, 0.2078], ["Si", 0.6667, 0.8333, 0.2078], ["Si", 0.5, 1.0, 0.2078], ["Si", 0.6667, 0.3333, 0.2078], ["Si", 0.8333, 0.6667, 0.2078], ["Si", 0.8333, 0.1667, 0.2078], ["C", 0.1667, 0.6667, 0.2208], ["C", 0.3333, 0.0, 0.2208], ["C", 0.1667, 0.1667, 0.2208], ["C", 0.3333, 0.5, 0.2208], ["C", 0.5, 0.8333, 0.2208], ["C", 0.5, 0.3333, 0.2208], ["C", 0.6667, 0.6667, 0.2208], ["C", 0.8333, 0.0, 0.2208], ["C", 0.6667, 0.1667, 0.2208], ["C", 0.8333, 0.5, 0.2208], ["C", 0.0, 0.8333, 0.2208], ["C", 0.0, 0.3333, 0.2208], ["H", 0.1667, 0.6667, 0.2428], ["H", 0.3333, 0.0, 0.2428], ["H", 0.1667, 0.1667, 0.2428], ["H", 0.3333, 0.5, 0.2428], ["H", 0.5, 0.8333, 0.2428], ["H", 0.5, 0.3333, 0.2428], ["H", 0.6667, 0.6667, 0.2428], ["H", 0.8333, 0.0, 0.2428], ["H", 0.6667, 0.1667, 0.2428], ["H", 0.8333, 0.5, 0.2428], ["H", 0.0, 0.8333, 0.2428], ["H", 0.0, 0.3333, 0.2428], ["O", 0.0992, 0.1541, 0.8901], ["O", 0.6024, 0.4437, 0.6773], ["B", 0.2475, 0.9845, 0.6123], ["O", 0.6586, 0.1324, 0.9089], ["B", 0.7517, 0.8434, 0.8484], ["B", 0.1233, 0.9901, 0.8353], ["O", 0.8771, 0.5632, 0.9222], ["O", 0.2014, 0.0648, 0.749], ["O", 0.2783, 0.711, 0.7658], ["O", 0.8559, 0.1928, 0.5975], ["B", 0.2912, 0.6992, 0.697], ["B", 0.4093, 0.7888, 0.773], ["O", 0.6173, 0.661, 0.6609], ["B", 0.9946, 0.2662, 0.9536], ["Ca", 0.5942, 0.2536, 0.6986], ["O", 0.9059, 0.6494, 0.8745], ["B", 0.765, 0.8846, 0.7354], ["Ca", 0.111, 0.67, 0.8494], ["O", 0.7738, 0.3947, 0.728], ["B", 0.1915, 0.8908, 0.9383], ["Ca", 0.0367, 0.1235, 0.7792], ["Ca", 0.8561, 0.5003, 0.6249], ["Ca", 0.5024, 0.1935, 0.8914], ["O", 0.3393, 0.9976, 0.9308], ["O", 0.5036, 0.4642, 0.966], ["Ca", 0.5703, 0.7863, 0.6953], ["O", 0.1458, 0.3288, 0.7547], ["O", 0.6265, 0.9373, 0.6416], ["O", 0.8236, 0.6302, 0.6573], ["B", 0.904, 0.6123, 0.7894], ["B", 0.9844, 0.262, 0.6118], ["O", 0.961, 0.9814, 0.9658], ["O", 0.4372, 0.5535, 0.8023], ["Ca", 0.5734, 0.9172, 0.9321], ["O", 0.4864, 0.4964, 0.6009], ["Ca", 0.7347, 0.5274, 0.8393], ["O", 0.2931, 0.6496, 0.599], ["B", 0.9058, 0.2627, 0.8261], ["Ca", 0.4026, 0.5818, 0.6357], ["Ca", 0.0877, 0.4394, 0.6751], ["O", 0.7531, 0.6962, 0.921], ["B", 0.5567, 0.3825, 0.9537], ["O", 0.9908, 0.6479, 0.7661], ["B", 0.5994, 0.9286, 0.6146], ["O", 0.8362, 0.6552, 0.9644], ["O", 0.9786, 0.7911, 0.7137], ["O", 0.4235, 0.2735, 0.7276], ["O", 0.5451, 0.3505, 0.927], ["O", 0.9997, 0.4853, 0.9661], ["O", 0.1798, 0.8483, 0.9659], ["O", 0.9911, 0.3842, 0.7307], ["O", 0.0628, 0.5726, 0.8936], ["O", 0.1388, 0.6009, 0.6386], ["O", 0.6479, 0.8446, 0.5991], ["Ca", 0.8183, 0.0923, 0.6695], ["Ca", 0.9491, 0.885, 0.8957], ["B", 0.0867, 0.3265, 0.7301], ["O", 0.7727, 0.6072, 0.7878], ["Ca", 0.3694, 0.4045, 0.694], ["O", 0.646, 0.3431, 0.9689], ["Ca", 0.1259, 0.1482, 0.6362], ["O", 0.8102, 0.9474, 0.8648], ["B", 0.3183, 0.0532, 0.665], ["O", 0.3609, 0.7994, 0.8588], ["O", 0.4583, 0.1458, 0.6606], ["O", 0.3147, 0.1245, 0.6003], ["O", 0.6667, 0.3379, 0.6007], ["O", 0.3346, 0.6025, 0.6858], ["B", 0.3129, 0.1707, 0.7388], ["O", 0.0893, 0.8432, 0.9203], ["O", 0.7811, 0.9698, 0.7123], ["Ca", 0.1695, 0.8058, 0.7352], ["O", 0.9395, 0.2538, 0.8014], ["O", 0.4676, 0.7307, 0.8984], ["O", 0.8387, 0.2981, 0.6901], ["O", 0.3493, 0.6825, 0.9634], ["B", 0.6832, 0.5798, 0.6662], ["Ca", 0.8612, 0.1494, 0.8912], ["Ca", 0.6563, 0.7342, 0.7847], ["O", 0.9513, 0.9864, 0.6623], ["Ca", 0.8125, 0.8209, 0.6301], ["O", 0.0297, 0.5188, 0.5959], ["O", 0.5377, 0.865, 0.7807], ["O", 0.2077, 0.5359, 0.8204], ["Ca", 0.1775, 0.5385, 0.9315], ["O", 0.1874, 0.8579, 0.5979], ["O", 0.4957, 0.0246, 0.9675], ["B", 0.8655, 0.359, 0.7163], ["O", 0.8411, 0.6671, 0.5997], ["O", 0.9452, 0.5686, 0.813], ["O", 0.1459, 0.6555, 0.6968], ["Ca", 0.0244, 0.0136, 0.7072], ["O", 0.2285, 0.9763, 0.6403], ["O", 0.2829, 0.4082, 0.9049], ["B", 0.8324, 0.9423, 0.9516], ["O", 0.1209, 0.3133, 0.5987], ["B", 0.8229, 0.6443, 0.9355], ["Ca", 0.8053, 0.6186, 0.7377], ["Ca", 0.0681, 0.4873, 0.7784], ["O", 0.8601, 0.1854, 0.9677], ["O", 0.1161, 0.2808, 0.7057], ["O", 0.8707, 0.2704, 0.8504], ["Ca", 0.7922, 0.3318, 0.9362], ["O", 0.6593, 0.7368, 0.7349], ["O", 0.6979, 0.8663, 0.9664], ["O", 0.5667, 0.3932, 0.8685], ["O", 0.1369, 0.9107, 0.8528], ["B", 0.1897, 0.28, 0.8982], ["O", 0.989, 0.2976, 0.927], ["O", 0.9828, 0.2689, 0.6393], ["Ca", 0.54, 0.5257, 0.9003], ["O", 0.993, 0.9958, 0.6002], ["O", 0.6992, 0.7349, 0.8329], ["O", 0.8546, 0.9377, 0.7577], ["B", 0.1567, 0.5961, 0.6117], ["O", 0.2382, 0.0191, 0.688], ["O", 0.1054, 0.0656, 0.8177], ["O", 0.3552, 0.1486, 0.968], ["O", 0.3136, 0.3558, 0.6511], ["O", 0.3904, 0.8273, 0.7081], ["O", 0.1284, 0.3132, 0.9662], ["B", 0.3988, 0.0605, 0.9559], ["Ca", 0.4891, 0.3251, 0.6306], ["B", 0.3252, 0.545, 0.8124], ["O", 0.5244, 0.9842, 0.5999], ["B", 0.4138, 0.7637, 0.8781], ["O", 0.825, 0.9771, 0.9255], ["Ca", 0.0553, 0.78, 0.6729], ["B", 0.9513, 0.5995, 0.8962]]}, "definitions": "The barrier for holes is the channel's valence edge less the insulator's, and that for electrons is the insulator's conduction edge less the channel's. By our own rule, the glass's valence edge passes over one filled level for every 20 anions, which in oxides usually puts it 0.2 to 0.7 eV under the highest, and with nitrogen can put it further. Its conduction edge passes over up to as many empty levels that are spread over fewer than ten atoms.", "run_times": ["r²SCAN and HSE06 on the channel's crystal (8 atoms): 8 s on 16 vCPUs (Intel Xeon).", "melt, quench and vibrations of the glass with PET-MAD, 6 runs (126 atoms): 2,785 to 2,914 s each on 4 vCPUs (AMD EPYC).", "r²SCAN relaxation of the glass in the DFT code, 6 runs (126 atoms): 351 to 1,269 s each on 16 vCPUs (AMD EPYC).", "levels of the glass in the DFT code, once with HSE06 and twice with dielectric-dependent PBE0, 6 runs (126 atoms): 346 to 601 s each on 16 vCPUs (AMD EPYC, Intel Xeon).", "melt and quench of the insulator on the channel with PET-MAD, 10 runs (297 atoms): 1,559 to 2,600 s each on 16 vCPUs (AMD EPYC).", "r²SCAN relaxation of the stack in the DFT code, 10 runs (393 atoms): 287 to 951 s each on 16 vCPUs (AMD EPYC, Intel Xeon)."]}